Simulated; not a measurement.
{"formula": "CrN", "space_group": "R-3m", "property": "the optical frequencies, with the atoms that move in each", "method": {"name": "lattice dynamics at Γ, starting from the crystal as relaxed in AM05", "program": "VASP 6.6.1", "run_in": "AM05", "as_run": ["VASP calculated the vibrations at Γ from displacements in AM05, for the relaxed crystal, in its magnetic order."], "in_general": "The harmonic frequencies at the zone centre of the primitive cell are calculated in the ground state's own method and magnetic order, for a metal or an insulator. They leave out the longitudinal shift, anharmonicity and the rest of the zone, so they can't show that a crystal is stable. Against 15 or more crystals' measurements, r²SCAN's and HSE06's highest frequency was typically 2 or 3% off, more if soft. Our DFT code gives the force constants, or VASP the forces on displaced atoms, from which our own scripts take them. The scripts impose the crystal's symmetry and the acoustic sum rule, and find the modes."}, "notes": ["VASP calculated the vibrations at Γ from displacements in AM05, for the relaxed crystal, in its magnetic order."], "caution": "Some of these results are doubtful; see the notes after them.", "values": {"lowest_optical_vibration_at_Γ_in_cm⁻¹": -131, "highest_vibration_at_Γ_without_the_longitudinal_shift_in_cm⁻¹": 366}, "structure": {"cell": {"a": 2.967, "c": 6.606}, "sites": [["Cr", "3a", 0, 0, 0], ["N", "3b", 0, 0, 0.5]], "relaxed_in": "AM05", "starting_structure": "a measured one from the Crystallography Open Database"}, "notes_on_the_results": {"notes": ["Optical vibrations at Γ in cm⁻¹, each with the element that has the largest share of its kinetic energy: 131i (79% N), 366 (×2, 79% N).", "An imaginary frequency means that in AM05 the crystal would distort along that vibration. Moving the atoms along the vibration at 131i cm⁻¹ would lower the space group to R3m.", "With an imaginary vibration, no element's frequency in step with its copies is given, nor the root mean square of all."], "on_the_method": {"caveats": ["An imaginary frequency means that in AM05 the crystal would distort along that vibration."]}}, "run_times": {"this_calculation": ["VASP, AM05 forces in one displaced cell for Γ phonons, 2 runs (4 atoms, 6,912 k-points, spin-polarised): 9.0 to 9.8 min each on 16 vCPUs (AMD EPYC)."]}}